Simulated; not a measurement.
{"formula": "Ba4Ta3VO12", "space_group": "Im-3m", "property": "Bader charges", "method": {"name": "r²SCAN+U (U = 1 eV on V), with Bader's analysis of the density", "program": "our DFT code", "known_error": "In our tests on over 100 crystals, our DFT code's and VASP's mean charges of an element differed by 0.01 e in the median, and by about 0.3 e at most, in perchlorates, where our DFT code's match a calculation with all the electrons."}, "notes": ["A Bader charge is not an oxidation state: in a salt it's usually smaller, and in an alloy it also counts how the atoms share the space.", "Our own script averages the atoms' charges, and gives any maximum of the density on a bond between two like atoms of a non-metal or metalloid to those atoms.", "Electrons between the atoms, as in an electride, count as an atom's unless the density has a maximum there.", "The values leave out spin–orbit coupling.", "The remaining notes are on the crystal's structure and ground state.", "r²SCAN+U can choose the wrong magnetic order, or give one to a crystal that really has none."], "caution": "The crystal's structure or ground state is in some doubt; see the notes after the results.", "values": {"mean_charges_e": {"Ba": 1.57, "Ta": 2.8, "V": 1.66, "O": -1.36}, "mean_basin_volumes_Å3": {"Ba": 21.2, "Ta": 9.4, "V": 9.3, "O": 12.6}}, "structure": {"cell": {"a": 8.18}, "sites": [["Ba", "8c", 0.25, 0.25, 0.25], ["Ta", "6b", 0, 0.5, 0.5], ["V", "2a", 0, 0, 0], ["O", "12d", 0.25, 0, 0.5], ["O", "12e", 0.2597, 0, 0]], "relaxed_in": "r²SCAN+U (U = 1 eV on V)", "starting_structure": "a calculated one from the Alexandria database"}, "ground_state": {"method": "r²SCAN+U", "program": "our DFT code", "energy_above_hull_meV_per_atom": 29, "magnetic_order": "ferromagnetic"}, "notes_on_the_results": {"notes": ["The remaining notes are on the crystal's structure and ground state.", "The V ions lie on a symmetry axis and, by a rough count from the net moment, may have their d level partly filled. Uniform strains that split it led to no clearly lower state, but no run started from a Jahn–Teller distortion that alternates from ion to ion. So r²SCAN+U could have missed a gap that needs such a distortion, or an order of the orbitals or charges.", "The ground state's Fermi level lies about 0.6 eV above a gap of about 0.4 eV, with 1 electron between them for every 20 atoms.", "The crystal comes out as a metal with its U, which suits insulators: a U favours moments, and an order of charges or orbitals that would open a gap can be missed."]}, "run_times": {"this_property": ["Our DFT code, r²SCAN+U single point with Bader charges (20 atoms, 8×8×8 k-mesh, spin-polarised): 27 s on 16 vCPUs (AMD EPYC)."]}}